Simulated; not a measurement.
{"formula": "MgZr6Rh5", "space_group": "Immm", "property": "relaxed structure and formation energy", "method": {"name": "r²SCAN", "program": "dft", "known_error": "On alloys and other crystals with few anions or none in our tests, it missed measured formation enthalpies by 0.05 eV per atom and volumes by 1.5% on average. Its competing phases and elements may have used any of our builds. Put on one zero, their energies agreed within 0.13 meV per atom in nine of ten, but about one magnetic run in fifty ended in another state."}, "notes": ["A learned potential took the relaxation's first steps, and DFT finished it. No distortion of lower symmetry was looked for, except any that an order of spins or orbitals brings, so the crystal may be unstable against one.", "The hull is built from a list of measured and predicted phases of these elements, in the same method. Most of those were relaxed by a learned potential and then loosely by DFT, which in a few left the potential's cell as it was.", "In our tests the cohesive energies of 22 transition metals missed by 0.4 eV per atom on average, and a compound carries its elements' errors in proportion.", "The states at the Fermi level are averaged over about 0.1 eV.", "A label such as Zr1 counts that element's sites, in the structure's order.", "The formation energy is relative to hcp Mg, ω-Zr (lower in r²SCAN than its usual form) and fcc Rh.", "Our list of phases has no other structure of this formula, so none was compared."], "structure": {"cell": {"a": 4.613, "b": 6.56, "c": 14.496}, "sites": [["Mg", "2a", 0, 0, 0], ["Zr", "4h", 0, 0.2373, 0.5], ["Zr", "8l", 0, 0.25, 0.1721], ["Rh", "2d", 0.5, 0, 0.5], ["Rh", "4i", 0, 0, 0.3316], ["Rh", "4j", 0.5, 0, 0.1393]], "relaxed_in": "r²SCAN", "before_relaxation": {"source": "a calculated one from the Alexandria database", "space_group": "Immm", "cell": {"a": 4.655, "b": 6.653, "c": 14.332}, "sites": [["Mg", "2a", 0, 0, 0], ["Zr", "4h", 0, 0.2366, 0.5], ["Zr", "8l", 0, 0.2529, 0.1716], ["Rh", "2d", 0.5, 0, 0.5], ["Rh", "4i", 0, 0, 0.3296], ["Rh", "4j", 0.5, 0, 0.1447]]}}, "values": {"formation_energy_eV_per_atom": -0.646, "energy_above_hull_meV_per_atom": 84, "cohesive_energy_eV_per_atom": 5.9, "band_gap_eV": 0.0, "states_at_fermi_level_per_eV_per_atom": 0.65, "unenhanced_sommerfeld_coefficient_mJ_per_K2_per_mol_of_atoms": 1.52, "density_g_per_cm3": 8.22, "volume_Å3_per_atom": 18.28, "magnetic_order": "none", "dimensions_of_bonding": 3, "is_polar": false, "nearest_neighbours_Å": {"Zr–Rh": 2.66, "Mg–Zr": 2.88}, "neighbours": {"Mg": "8 Zr (4 at 2.88 and 4 at 2.99 Å) and 6 Rh (4 at 3.07 and 2 at 3.28 Å)", "Zr1": "6 Rh (2 at 2.66, 2 at 2.78 and 2 at 2.89 Å), 2 Mg at 2.88 Å and 6 Zr (1 at 3.11, 4 at 3.40 and 1 at 3.45 Å)", "Zr2": "7 Rh at 2.83 to 3.19 Å, 1 Mg at 2.99 Å and 6 Zr (2 at 3.23, 2 at 3.28 and 2 at 3.40 Å)", "Rh1": "8 Zr (4 at 2.78 and 4 at 2.99 Å), 2 Mg at 3.28 Å and 4 Rh at 3.36 Å", "Rh2": "8 Zr (6 at 2.83 and 2 at 2.89 Å) and 4 Rh (2 at 3.31 and 2 at 3.36 Å)", "Rh3": "8 Zr (2 at 2.66, 4 at 2.87 and 2 at 3.19 Å), 2 Mg at 3.07 Å and 2 Rh at 3.31 Å"}, "lowest_mixture_of_other_formulas": [{"formula": "ZrRh", "space_group": "Pnma", "share_of_atoms": 0.833, "formation_energy_eV_per_atom": -0.871, "structure_is_from": "the Materials Project"}, {"formula": "MgZr", "space_group": "P4/nmm", "share_of_atoms": 0.167, "formation_energy_eV_per_atom": -0.023, "structure_is_from": "OQMD"}], "energy_above_that_mixture_meV_per_atom": 84}, "notes_on_the_results": {"notes": ["No lower state came from starting with parallel or opposed spins."]}, "run_times": {"relaxation_and_ground_state": ["The learned potential PET-MAD, first guess at the structure, which DFT may not use (12 atoms): 14 s on 4 vCPUs (AMD EPYC).", "r²SCAN single point, 8 runs (12 atoms): from 11 s (160 k-points, light settings) to 65 s (160 k-points, spin-polarised, light settings) on 4 vCPUs, summing to 5.4 min.", "r²SCAN single point, 4 runs: from 9 s (12 atoms, 432 k-points) to 30 s (24 atoms, 120 k-points, spin-polarised, light settings) on 16 vCPUs (AMD EPYC), summing to 65 s.", "r²SCAN relaxation (12 atoms, 200 k-points, 8 steps): 44 s on 16 vCPUs (Intel Xeon).", "r²SCAN single point with band energies (12 atoms, 192 k-points, bands at 175 k-points): 14 s on 16 vCPUs (Intel Xeon).", "Together these used 55 vCPU-minutes."]}}